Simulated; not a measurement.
{"formula": "K3NaMo2O8", "space_group": "C2/c", "property": "elastic stiffness", "method": {"name": "r²SCAN, from the stresses under strains of about 1% with the atoms relaxed, at 0 K", "program": "dft", "known_error": "In our tests of r²SCAN on semiconductors and insulators without moments, the bulk modulus was typically 6% from the measured one (167 crystals), and the shear modulus 4%, mostly too high (57)."}, "notes": ["The constants are the independent ones, in Voigt's notation, with x along a and y in the plane of a and b.", "The first three moduli are a polycrystal's, as Hill's means of Reuss's and Voigt's bounds, and they give the sound speeds and the Debye temperature. The hydrostatic bulk modulus is a single crystal's, in the limit of zero pressure. The minimum conductivity is Cahill's estimate of what vibrations alone would carry in the same solid fully disordered, at high temperature, and isn't the crystal's.", "An elastically stable crystal can still have unstable vibrations.", "The remaining notes are on the crystal's structure and ground state.", "In a wide-gap oxide of Ti, V, Nb, Ta, Mo or W, the gap in r²SCAN is typically 0 to 15% below the measured edge of absorption, by our tests."], "structure": {"cell": {"a": 10.372, "b": 6.02, "c": 15.19, "beta": 89.42}, "sites": [["K", "4e", 0, 0.0665, 0.25], ["K", "8f", 0.1733, 0.473, 0.5844], ["Na", "4a", 0, 0, 0], ["Mo", "8f", 0.1611, 0.4754, 0.8612], ["O", "8f", 0.0733, 0.2259, 0.8764], ["O", "8f", 0.079, 0.3109, 0.4196], ["O", "8f", 0.1751, 0.4425, 0.2503], ["O", "8f", 0.1861, 0.0511, 0.0886]], "relaxed_in": "r²SCAN", "starting_structure": "a measured one from the Crystallography Open Database"}, "values": {"bulk_modulus_GPa": 30.8, "shear_modulus_GPa": 17.4, "young_modulus_GPa": 44.0, "poisson_ratio": 0.26, "elastically_stable": true, "elastic_constants_GPa": {"C11": 45.7, "C12": 25.8, "C13": 9.4, "C22": 57.9, "C23": 16.3, "C33": 80.2, "C44": 16.3, "C55": 13.1, "C66": 19.6, "C15": 3.2, "C25": 3.8, "C35": 4.8, "C46": 3.3}, "density_g_per_cm3": 3.22, "hydrostatic_bulk_modulus_GPa": 29.7, "bulk_modulus_bounds_GPa": [29.7, 31.9], "shear_modulus_bounds_GPa": [16.3, 18.6], "universal_anisotropy_index": 0.79, "bulk_over_shear_modulus": 1.77, "young_moduli_along_x_y_z_GPa": [34.0, 41.6, 74.4], "linear_compressibilities_along_x_y_z_per_TPa": [16.0, 8.08, 9.53], "longitudinal_sound_speed_km_per_s": 4.1, "transverse_sound_speed_km_per_s": 2.33, "mean_sound_speed_km_per_s": 2.59, "debye_temperature_K": 300, "minimum_lattice_thermal_conductivity_W_per_m_K": 0.74}, "ground_state": {"method": "r²SCAN", "program": "dft", "energy_above_hull_meV_per_atom": 1, "magnetic_order": "none"}, "run_times": {"this_property": ["r²SCAN relaxation in a fixed cell for the elastic constants, 9 runs (28 atoms, 42 k-points): from 26 s to 77 s (both of those: 5 steps) on 16 vCPUs (Intel Xeon), summing to 6.8 min."]}}